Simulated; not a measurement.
{"formula": "V5GaB2", "space_group": "I4/mcm", "property": "Bader charges", "method": {"name": "r²SCAN, with Bader's analysis of the density", "program": "our DFT code", "known_error": "In our tests on over 100 crystals, our DFT code's and VASP's mean charges of an element differed by 0.01 e in the median, and by about 0.3 e at most, in perchlorates, where our DFT code's match a calculation with all the electrons."}, "notes": ["Sites are numbered by element in the order of the structure's list, and are given only where an element's atoms differ by 0.05 e or more.", "A Bader charge is not an oxidation state: in a salt it's usually smaller, and in an alloy it also counts how the atoms share the space.", "Our own script averages the atoms' charges, and gives any maximum of the density on a bond between two like atoms of a non-metal or metalloid to those atoms.", "Electrons between the atoms, as in an electride, count as an atom's unless the density has a maximum there."], "values": {"mean_charges_e": {"V": 0.87, "Ga": -1.41, "B": -1.46}, "charges_of_unlike_sites_e": {"V1": 0.74, "V2": 0.9}, "mean_basin_volumes_Å3": {"V": 10.5, "Ga": 17.4, "B": 10.7}}, "structure": {"cell": {"a": 5.797, "c": 10.882}, "sites": [["V", "4c", 0, 0, 0], ["V", "16l", 0.1702, 0.6702, 0.1328], ["Ga", "4a", 0, 0, 0.25], ["B", "8h", 0.384, 0.884, 0]], "relaxed_in": "r²SCAN", "starting_structure": "a calculated one from the Alexandria database"}, "ground_state": {"method": "r²SCAN", "program": "our DFT code", "energy_above_hull_meV_per_atom": 46, "magnetic_order": "none"}, "run_times": {"this_property": ["Our DFT code, r²SCAN single point with Bader charges (16 atoms, 600 k-points): 47 s on 4 vCPUs (AMD EPYC)."]}}